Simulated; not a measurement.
{"formula": "Sr4CaYCu4Co2O14", "space_group": "C2/m", "property": "relaxed structure and formation energy", "method": {"name": "r²SCAN+U (U = 3 eV on Cu and 2.3 eV on Co)", "program": "dft", "known_error": "On oxides, oxysalts and halides of mono- and divalent Cu in our tests, each left out of the fit of its elements' energies, it missed measured formation enthalpies by 0.02 eV per atom on average. Its competing phases and elements may have used any of our builds. Put on one zero, their energies agreed within 0.13 meV per atom in nine of ten, but about one magnetic run in fifty ended in another state."}, "notes": ["A learned potential took the relaxation's first steps, and DFT finished it. No distortion of lower symmetry was looked for, except any that an order of spins or orbitals brings, so the crystal may be unstable against one.", "The hull is built from a list of measured and predicted phases of these elements, in the same method. Most of those were relaxed by a learned potential and then loosely by DFT, which in a few left the potential's cell as it was.", "The energies of the metals with a U, and of O₂, F₂ and Cl₂, each have a shift that is fitted to measured formation enthalpies.", "The states at the Fermi level are averaged over about 0.1 eV.", "A label such as Sr1 counts that element's sites, in the structure's order.", "Our list of phases has no other structure of this formula, so none was compared.", "The relaxed crystal is itself among the listed phases, one from the Materials Project.", "r²SCAN+U can choose the wrong magnetic order, or give one to a crystal that really has none."], "caution": "Some of these results are doubtful; see the notes after them.", "values": {"formation_energy_eV_per_atom": -2.103, "energy_above_hull_meV_per_atom": 21, "band_gap_eV": 0.0, "states_at_fermi_level_per_eV_per_atom": 0.23, "unenhanced_sommerfeld_coefficient_mJ_per_K2_per_mol_of_atoms": 0.55, "density_g_per_cm3": 5.32, "volume_Å3_per_atom": 12.9, "magnetic_order": "ferrimagnetic", "kind_of_order_is_decided_in_this_method": true, "net_moment_μB_per_formula_unit": 7.32, "dimensions_of_bonding": 3, "is_polar": false, "nearest_neighbours_Å": {"Co–O": 1.78, "Cu–O": 1.91, "Y–O": 2.39, "Sr–O": 2.42, "Ca–O": 2.45}, "neighbours": {"Sr1 and Sr2": "9 O at 2.42 to 2.88 Å", "Ca": "8 O (6 at 2.45 and 2 at 2.47 Å) [CaO₈ cube]", "Y": "8 O (2 at 2.39, 4 at 2.40 and 2 at 2.41 Å) [YO₈ cube]", "Cu": "5 O (1 at 1.91, 3 at 1.92 and 1 at 2.42 Å) [CuO₅ square pyramid]", "Co": "4 O (2 at 1.78 and 2 at 1.95 Å) [CoO₄, with angles of 85, 103, 104 and 144°]", "O1, O2 and O4": "2 Cu at 1.91 to 1.92 Å (171 to 173° apart), 1 Y at 2.39 to 2.41 Å, 1 Ca at 2.45 to 2.47 Å and 2 Sr at 2.67 to 2.74 Å", "O3": "2 Co at 1.95 Å (95° apart) and 2 Sr at 2.42 and 2.43 Å", "O5": "1 Co at 1.78 Å, 1 Cu at 2.42 Å and 4 Sr at 2.68 to 2.88 Å"}, "shortest_distances_of_other_pairs_Å": {"Co–Co": 2.87, "Y–Cu": 3.15, "Ca–Cu": 3.15, "Sr–Cu": 3.19, "Cu–Cu": 3.25, "Sr–Co": 3.37, "Sr–Ca": 3.37, "Sr–Y": 3.42, "Sr–Sr": 3.73, "Ca–Y": 3.81}, "lowest_mixture_of_other_formulas": [{"formula": "Sr3Cu4O8", "space_group": "P-1", "share_of_atoms": 0.288, "formation_energy_eV_per_atom": -1.743, "structure_is_from": "our own calculations"}, {"formula": "CaCo2O4", "space_group": "Pmmn", "share_of_atoms": 0.269, "formation_energy_eV_per_atom": -1.879, "structure_is_from": "the Materials Project"}, {"formula": "SrCuO2", "space_group": "Cmcm", "share_of_atoms": 0.231, "formation_energy_eV_per_atom": -1.993, "structure_is_from": "the Materials Project"}, {"formula": "Sr2CuO3", "space_group": "Immm", "share_of_atoms": 0.115, "formation_energy_eV_per_atom": -2.375, "structure_is_from": "the Materials Project"}, {"formula": "Y2O3", "space_group": "Ia-3", "share_of_atoms": 0.096, "formation_energy_eV_per_atom": -3.96, "structure_is_from": "the Materials Project"}], "energy_above_that_mixture_meV_per_atom": 21}, "structure": {"cell": {"a": 7.677, "b": 7.625, "c": 12.099, "beta": 108.65}, "sites": [["Sr", "4i", 0.1414, 0, 0.2941], ["Sr", "4i", 0.3422, 0, 0.7014], ["Ca", "2a", 0, 0, 0], ["Y", "2b", 0, 0.5, 0], ["Cu", "8j", 0.1785, 0.2505, 0.8584], ["Co", "4h", 0, 0.312, 0.5], ["O", "4i", 0.1899, 0, 0.8716], ["O", "4i", 0.3218, 0, 0.1317], ["O", "4i", 0.3272, 0, 0.4981], ["O", "8j", 0.0661, 0.2546, 0.1308], ["O", "8j", 0.072, 0.2388, 0.6477]], "relaxed_in": "r²SCAN+U (U = 3 eV on Cu and 2.3 eV on Co)", "before_relaxation": {"source": "a calculated one from the Materials Project", "space_group": "C2/m", "cell": {"a": 7.73, "b": 7.677, "c": 12.248, "beta": 108.29}, "sites": [["Sr", "4i", 0.138, 0, 0.2997], ["Sr", "4i", 0.3411, 0, 0.6982], ["Ca", "2a", 0, 0, 0], ["Y", "2b", 0, 0.5, 0], ["Cu", "8j", 0.177, 0.2506, 0.8516], ["Co", "4h", 0, 0.3118, 0.5], ["O", "4i", 0.1926, 0, 0.8755], ["O", "4i", 0.3207, 0, 0.134], ["O", "4i", 0.3275, 0, 0.4984], ["O", "8j", 0.0643, 0.2558, 0.1307], ["O", "8j", 0.0724, 0.2322, 0.6475]]}}, "notes_on_the_results": {"notes": ["Through its 9 O, Sr1 shares faces with 4 Sr, 1 Ca and 4 Cu, edges with 2 Co, and corners with 5 Sr, 4 Y and 2 Co. Through its 9 O, Sr2 shares faces with 4 Sr, 1 Y and 4 Cu, edges with 2 Co, and corners with 5 Sr, 4 Ca and 2 Co. Through its 8 O, Ca shares faces with 2 Sr, edges with 4 Y and 8 Cu, and corners with 8 Sr. Through its 8 O, Y shares faces with 2 Sr, edges with 4 Ca and 8 Cu, and corners with 8 Sr. Through its 5 O, Cu shares faces with 4 Sr, edges with 2 Ca and 2 Y, and corners with 4 Cu (Cu–O–Cu 171 to 173°) and 1 Co. Through its 4 O, Co shares edges with 4 Sr and 1 Co, and corners with 4 Sr and 2 Cu.", "The formation energy is relative to fcc Sr (ferromagnetic in r²SCAN, unlike the real metal; the moments lower that metal by about 8 meV per Sr atom), fcc Ca, hcp Y (ferromagnetic in r²SCAN, unlike the real metal; the moments lower that metal by about 40 meV per Y atom), Cu's fitted energy, Co's fitted energy and O₂'s fitted energy.", "In its magnetic order, a distortion shifts atoms by up to 0.01 Å, which is averaged out in the structure that is given.", "Occupations of the d shells' natural orbitals, out of 1 for each spin, with U = 2.3 eV on Co and 3 eV on Cu: Cu, majority 1.00 × 3, 0.98, 0.94 and minority 1.00 × 3, 0.97, 0.46; Co, majority 1.00 × 2, 0.99 × 2, 0.92 and minority 0.99, 0.40, 0.31, 0.22, 0.21.", "The electrons with a U may settle in several states, and this is the lowest that a search found in this cell.", "Its Fermi level lies about 0.3 eV below a gap of about 0.6 eV, with 1 hole between them for every 26 atoms.", "The crystal comes out as a metal with its U, which suits insulators: a U favours moments, and an order of charges or orbitals that would open a gap can be missed."]}, "run_times": {"relaxation_and_ground_state": ["The learned potential PET-OMat, first guess at the structure, which DFT may not use (26 atoms): 12 s on 4 vCPUs (AMD EPYC).", "r²SCAN+U single point, 3 runs (26 atoms, 24 k-points, spin-polarised): 34 to 56 s each on 4 vCPUs (AMD EPYC), summing to 2.1 min.", "r²SCAN+U single point, 34 runs: from 11 s (26 atoms, 72 k-points, light settings) to 2.8 min (52 atoms, 162 k-points, spin-polarised) on 16 vCPUs (AMD EPYC), summing to 27 min.", "r²SCAN+U search for the lowest filling of the orbitals, 2 runs (26 atoms, 9 k-points, spin-polarised, light settings): 32 s to 7.5 min each on 4 vCPUs (AMD EPYC).", "r²SCAN+U relaxation, 4 runs (spin-polarised): from 61 s (26 atoms, 135 k-points, 6 steps) to 3.1 min (52 atoms, 64 k-points, 9 steps) on 16 vCPUs (AMD EPYC), summing to 9.5 min.", "r²SCAN+U single point with band energies, 3 runs (26 atoms, 324 k-points, spin-polarised): from 2.6 min (bands at 74 k-points) to 3.1 min (bands at 399 k-points) on 16 vCPUs (AMD EPYC), summing to 8.5 min.", "Together these used 13 vCPU-hours."]}}